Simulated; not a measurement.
{"formula": "LaNiPtZn", "space_group": "R3m", "property": "Bader charges", "method": {"name": "r²SCAN, with Bader's analysis of the density", "program": "our DFT code", "known_error": "In our tests on over 100 crystals, our DFT code's and VASP's mean charges of an element differed by 0.01 e in the median, and by about 0.3 e at most, in perchlorates, where our DFT code's match a calculation with all the electrons."}, "notes": ["A Bader charge is not an oxidation state: in a salt it's usually smaller, and in an alloy it also counts how the atoms share the space.", "Our own script averages the atoms' charges, and gives any maximum of the density on a bond between two like atoms of a non-metal or metalloid to those atoms.", "Electrons between the atoms, as in an electride, count as an atom's unless the density has a maximum there.", "The values leave out spin–orbit coupling."], "structure": {"cell": {"a": 4.3, "c": 14.65}, "sites": [["La", "3a", 0, 0, 0], ["Ni", "3a", 0, 0, 0.1943], ["Pt", "3a", 0, 0, 0.7946], ["Zn", "3a", 0, 0, 0.5033]], "relaxed_in": "r²SCAN", "starting_structure": "a calculated one from the Alexandria database"}, "values": {"mean_charges_e": {"La": 1.53, "Ni": -0.41, "Pt": -1.3, "Zn": 0.18}, "mean_basin_volumes_Å3": {"La": 22.3, "Ni": 16.5, "Pt": 24.4, "Zn": 14.9}}, "ground_state": {"method": "r²SCAN", "program": "our DFT code", "energy_above_hull_meV_per_atom": 75, "magnetic_order": "none"}, "run_times": {"this_property": ["Our DFT code, r²SCAN single point with Bader charges (4 atoms, 3,125 k-points): 41 s on 4 vCPUs (AMD EPYC)."]}}